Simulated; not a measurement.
{"series": "Ions by the loss of OSiH3 from AlHₙ(OSiH3), in the gas", "what_changes": "the number of H ligands, n", "about": "These values are gathered from the members' own records, and the series may have further members that aren't given here. A pair of members is compared in the methods that have both. The methods disagree on it if two put it in opposite orders, each by more than any stated margin, and it's otherwise too close to tell if one is within that margin. Signs are counted likewise. A percentage is null where the mean size is within the margin. Agreement between methods doesn't show that they're right.", "quantities": [{"quantity": "the threshold at 0 K of dissociative attachment, with the electron on what is lost, in eV", "methods_and_checks": ["A threshold is the least energy that an electron has to bring for the parts at rest, with no barrier or resonance calculated, and a negative one means that the step gives out energy. Single points in PySCF, in a triple-zeta basis with diffuse functions (quadruple zeta for CCSD(T)), on ωB97X-D3(BJ) structures, with a shared spin–orbit shift and, unless the value is vertical, zero-point energy. A member may never have been made. Each ion has the lowest form that any start reached. Other isomers weren't searched for, and may lie lower. Thresholds of attachment aren't checked against measurements."], "members": [{"member": "e⁻ + Al(OSiH3) → Al + SiH3O⁻", "ωB97M-V": 2.8, "PBE0-D3(BJ)": 2.63, "r²SCAN-D4": 2.6, "B2GP-PLYP-D3(BJ)": 2.78, "CCSD(T)": 2.73}, {"member": "e⁻ + AlH(OSiH3) → AlH + SiH3O⁻", "ωB97M-V": 0.96, "PBE0-D3(BJ)": 1.22, "r²SCAN-D4": 1.37, "B2GP-PLYP-D3(BJ)": 1.22, "CCSD(T)": 1.08}, {"member": "e⁻ + AlH2(OSiH3) → AlH2 + SiH3O⁻", "ωB97M-V": 2.68, "PBE0-D3(BJ)": 2.48, "r²SCAN-D4": 2.46, "B2GP-PLYP-D3(BJ)": 2.68, "CCSD(T)": 2.66}], "agreement": {"margin": 0.05, "all methods": {"on_each_member's_sign": {"agree": 3, "disagree": 0}, "on_each_pair's_order": {"agree": 3, "disagree": 0}}, "PBE0-D3(BJ) against ωB97M-V": {"on_each_member's_sign": {"agree": 3, "disagree": 0}, "on_each_pair's_order": {"agree": 3, "disagree": 0}, "mean_difference": -0.0367, "mean_absolute_difference_as_percent_of_the_mean_size": 9.8, "mean_absolute_difference_in_changes_between_members_as_percent_of_their_mean_size": 25.0}, "r²SCAN-D4 against ωB97M-V": {"on_each_member's_sign": {"agree": 3, "disagree": 0}, "on_each_pair's_order": {"agree": 3, "disagree": 0}, "mean_difference": -0.00333, "mean_absolute_difference_as_percent_of_the_mean_size": 12.9, "mean_absolute_difference_in_changes_between_members_as_percent_of_their_mean_size": 34.2}, "B2GP-PLYP-D3(BJ) against ωB97M-V": {"on_each_member's_sign": {"agree": 3, "disagree": 0}, "on_each_pair's_order": {"agree": 3, "disagree": 0}, "mean_difference": 0.08, "mean_absolute_difference_as_percent_of_the_mean_size": 4.3, "mean_absolute_difference_in_changes_between_members_as_percent_of_their_mean_size": 15.2}, "CCSD(T) against ωB97M-V": {"on_each_member's_sign": {"agree": 3, "disagree": 0}, "on_each_pair's_order": {"agree": 3, "disagree": 0}, "mean_difference": 0.01, "mean_absolute_difference_as_percent_of_the_mean_size": 3.3, "mean_absolute_difference_in_changes_between_members_as_percent_of_their_mean_size": 10.3}}}, {"quantity": "the threshold at 0 K of dissociative ionisation, in eV", "methods_and_checks": ["A threshold is the least energy that an electron has to bring for the parts at rest, with no barrier or resonance calculated, and a negative one means that the step gives out energy. Single points in PySCF, in a triple-zeta basis with diffuse functions (quadruple zeta for CCSD(T)), on ωB97X-D3(BJ) structures, with a shared spin–orbit shift and, unless the value is vertical, zero-point energy. A member may never have been made. Each ion has the lowest form that any start reached. Other isomers weren't searched for, and may lie lower. The check that follows covers only the members that are marked as within it. On 16 measured thresholds of dissociative ionisation (of halomethanes, three hydrides and three carbonyls), ωB97M-V is off by a mean of 0.25 eV (2.1%), which passes the limit of 3% that was set beforehand, as do its trends."], "members": [{"member": "e⁻ + Al(OSiH3) → Al⁺ + SiH3O + 2 e⁻", "ωB97M-V": 11.62, "PBE0-D3(BJ)": 11.77, "r²SCAN-D4": 11.85, "B2GP-PLYP-D3(BJ)": 11.87, "CCSD(T)": 11.96}, {"member": "e⁻ + AlH(OSiH3) → AlH⁺ + SiH3O + 2 e⁻", "ωB97M-V": 12.33, "PBE0-D3(BJ)": 12.4, "r²SCAN-D4": 12.46, "B2GP-PLYP-D3(BJ)": 12.54, "CCSD(T)": 12.64}, {"member": "e⁻ + AlH2(OSiH3) → AlH2⁺ + SiH3O + 2 e⁻", "ωB97M-V": 12.81, "PBE0-D3(BJ)": 12.75, "r²SCAN-D4": 12.83, "B2GP-PLYP-D3(BJ)": 12.94, "CCSD(T)": 13.02}], "agreement": {"margin": 0.05, "all methods": {"on_each_member's_sign": {"agree": 3, "disagree": 0}, "on_each_pair's_order": {"agree": 3, "disagree": 0}}, "PBE0-D3(BJ) against ωB97M-V": {"on_each_member's_sign": {"agree": 3, "disagree": 0}, "on_each_pair's_order": {"agree": 3, "disagree": 0}, "mean_difference": 0.0533, "mean_absolute_difference_as_percent_of_the_mean_size": 0.8, "mean_absolute_difference_in_changes_between_members_as_percent_of_their_mean_size": 17.6}, "r²SCAN-D4 against ωB97M-V": {"on_each_member's_sign": {"agree": 3, "disagree": 0}, "on_each_pair's_order": {"agree": 3, "disagree": 0}, "mean_difference": 0.127, "mean_absolute_difference_as_percent_of_the_mean_size": 1.0, "mean_absolute_difference_in_changes_between_members_as_percent_of_their_mean_size": 17.6}, "B2GP-PLYP-D3(BJ) against ωB97M-V": {"on_each_member's_sign": {"agree": 3, "disagree": 0}, "on_each_pair's_order": {"agree": 3, "disagree": 0}, "mean_difference": 0.197, "mean_absolute_difference_as_percent_of_the_mean_size": 1.6, "mean_absolute_difference_in_changes_between_members_as_percent_of_their_mean_size": 10.1}, "CCSD(T) against ωB97M-V": {"on_each_member's_sign": {"agree": 3, "disagree": 0}, "on_each_pair's_order": {"agree": 3, "disagree": 0}, "mean_difference": 0.287, "mean_absolute_difference_as_percent_of_the_mean_size": 2.3, "mean_absolute_difference_in_changes_between_members_as_percent_of_their_mean_size": 10.9}}}, {"quantity": "the threshold at 0 K of dissociative attachment, with the electron on what remains, in eV", "methods_and_checks": ["A threshold is the least energy that an electron has to bring for the parts at rest, with no barrier or resonance calculated, and a negative one means that the step gives out energy. Single points in PySCF, in a triple-zeta basis with diffuse functions (quadruple zeta for CCSD(T)), on ωB97X-D3(BJ) structures, with a shared spin–orbit shift and, unless the value is vertical, zero-point energy. A member may never have been made. Each ion has the lowest form that any start reached. Other isomers weren't searched for, and may lie lower. Thresholds of attachment aren't checked against measurements."], "members": [{"member": "e⁻ + Al(OSiH3) → Al⁻ + SiH3O", "ωB97M-V": 5.65, "PBE0-D3(BJ)": 5.18, "r²SCAN-D4": 5.1, "B2GP-PLYP-D3(BJ)": 5.69, "CCSD(T)": 5.56}, {"member": "e⁻ + AlH(OSiH3) → AlH⁻ + SiH3O", "ωB97M-V": 4.07, "PBE0-D3(BJ)": 3.95, "r²SCAN-D4": 4.03, "B2GP-PLYP-D3(BJ)": 4.31, "CCSD(T)": 4.14}, {"member": "e⁻ + AlH2(OSiH3) → AlH2⁻ + SiH3O", "ωB97M-V": 4.74, "PBE0-D3(BJ)": 4.54, "r²SCAN-D4": 4.61, "B2GP-PLYP-D3(BJ)": 4.96, "CCSD(T)": 4.81}], "agreement": {"margin": 0.05, "all methods": {"on_each_member's_sign": {"agree": 3, "disagree": 0}, "on_each_pair's_order": {"agree": 3, "disagree": 0}}, "PBE0-D3(BJ) against ωB97M-V": {"on_each_member's_sign": {"agree": 3, "disagree": 0}, "on_each_pair's_order": {"agree": 3, "disagree": 0}, "mean_difference": -0.263, "mean_absolute_difference_as_percent_of_the_mean_size": 5.5, "mean_absolute_difference_in_changes_between_members_as_percent_of_their_mean_size": 22.2}, "r²SCAN-D4 against ωB97M-V": {"on_each_member's_sign": {"agree": 3, "disagree": 0}, "on_each_pair's_order": {"agree": 3, "disagree": 0}, "mean_difference": -0.24, "mean_absolute_difference_as_percent_of_the_mean_size": 5.0, "mean_absolute_difference_in_changes_between_members_as_percent_of_their_mean_size": 32.3}, "B2GP-PLYP-D3(BJ) against ωB97M-V": {"on_each_member's_sign": {"agree": 3, "disagree": 0}, "on_each_pair's_order": {"agree": 3, "disagree": 0}, "mean_difference": 0.167, "mean_absolute_difference_as_percent_of_the_mean_size": 3.5, "mean_absolute_difference_in_changes_between_members_as_percent_of_their_mean_size": 12.7}, "CCSD(T) against ωB97M-V": {"on_each_member's_sign": {"agree": 3, "disagree": 0}, "on_each_pair's_order": {"agree": 3, "disagree": 0}, "mean_difference": 0.0167, "mean_absolute_difference_as_percent_of_the_mean_size": 1.6, "mean_absolute_difference_in_changes_between_members_as_percent_of_their_mean_size": 10.1}}}]}